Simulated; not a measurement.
{"formula": "AuSn3", "space_group": "I-42m", "property": "Mössbauer parameters", "of": {"nucleus": "197Au"}, "method": {"name": "r²SCAN", "program": "dft", "known_error": "Those of linear gold(I) were 11 to 38% too small, and those of square-planar gold(III) up to 1.9 mm/s off, most of all where the measured one is near zero."}, "notes": ["Spin–orbit coupling is left out, which can move the gradients at and beside Au and Sn. In our tests it moved some heavy elements' by next to nothing, and Bi's in Bi₂Se₃ by over half.", "The line was fitted to shifts from −1.47 to +2.45 mm/s, so one outside that range may be further off.", "The remaining notes are on the crystal's structure and ground state.", "r²SCAN puts grey tin, the reference for Sn, about 0.1 eV per atom too far below white tin, the metal (against the real difference in Mehl et al., arXiv:2010.07168). So a metal's formation energy can be about 0.1 eV too high for each Sn atom, as our fit to measured intermetallics also finds, with a wide scatter. That changes its energy above the hull only where elemental Sn is a competing phase."], "caution": "The crystal's structure or ground state is in some doubt; see the notes after the results.", "structure": {"cell": {"a": 11.816, "c": 5.708}, "sites": [["Au", "8f", 0.2939, 0, 0], ["Sn", "8g", 0.3607, 0, 0.5], ["Sn", "8i", 0.0921, 0.0921, 0.267], ["Sn", "8i", 0.2199, 0.2199, 0.8831]], "relaxed_in": "r²SCAN", "starting_structure": "a calculated one from the Alexandria database"}, "values": {"sites": {"Au": {"isomer_shift_mm_per_s": null, "quadrupole_splitting_mm_per_s": 0.92, "Vzz_1e21_V_per_m2": 8.49, "asymmetry": 0.35, "Vzz_axis": "at 87° to its shortest bond (to Sn)"}}}, "ground_state": {"method": "r²SCAN", "program": "dft", "energy_above_hull_meV_per_atom": 121, "magnetic_order": "none"}, "notes_on_the_results": {"notes": ["The parameters are for atoms at rest. Velocities are for the γ ray of 77.3 keV. The splitting has the sign of eQVzz, for the ground level's tabulated quadrupole moment Q of +547 mb (Stone, IAEA, INDC(NDS)-0833, 2021).", "At Au the isomer shift comes out as +3.09 mm/s.", "By Löwdin's projections in the DFT code, Au's d orbitals hold 9.58 electrons, and dxy + dx²−y² − (dxz + dyz)/2 − dz² is −0.04, with z along the axis of Vzz. These counts move charge from anions to cations, so they compare only between sites with like neighbours, and to about 0.03 electron. A positive imbalance makes Vzz more positive, but uneven p orbitals, which aren't counted, often outweigh it.", "The isomer shift is against a source in Pt, from the density at the nucleus by a straight line that is fitted to the measured shifts of 12 sites. It misses those by nearly a fifth of their range, so the shift isn't given as a value.", "The remaining notes are on the crystal's structure and ground state.", "The crystal's relaxation moved far from the starting structure."]}, "run_times": {"this_property": ["r²SCAN single point with electric field gradients (16 atoms, 648 k-points): 4.9 min on 4 vCPUs (Intel Xeon).", "r²SCAN single point with electric field gradients on a coarser k-mesh as a check (16 atoms, 320 k-points): 72 s on 4 vCPUs (Intel Xeon).", "r²SCAN single point (16 atoms, 320 k-points): 25 s on 16 vCPUs (AMD EPYC).", "Together these used 31 vCPU-minutes."]}}